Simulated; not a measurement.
{"formula": "LiCrGe2O6", "space_group": "P2_1/c", "property": "Bader charges", "method": {"name": "r²SCAN+U (U = 1 eV on Cr), with Bader's analysis of the density", "program": "our DFT code", "known_error": "In our tests on over 100 crystals, our DFT code's and VASP's mean charges of an element differed by 0.01 e in the median, and by about 0.3 e at most, in perchlorates, where our DFT code's match a calculation with all the electrons."}, "notes": ["A Bader charge is not an oxidation state: in a salt it's usually smaller, and in an alloy it also counts how the atoms share the space.", "Our own script averages the atoms' charges, and gives any maximum of the density on a bond between two like atoms of a non-metal or metalloid to those atoms.", "The remaining notes are on the crystal's structure and ground state.", "In our tests on oxides, the gap in r²SCAN with a U missed measured ones by 0.5 eV on average, and was about as often too wide as too narrow.", "r²SCAN+U can choose the wrong magnetic order, or give one to a crystal that really has none."], "caution": "The crystal's structure or ground state is in some doubt; see the notes after the results.", "structure": {"cell": {"a": 9.528, "b": 8.738, "c": 5.349, "beta": 103}, "sites": [["Li", "4e", 0.2439, 0.0097, 0.461], ["Cr", "4e", 0.2486, 0.6593, 0.4599], ["Ge", "4e", 0.0548, 0.1588, 0.8259], ["Ge", "4e", 0.4527, 0.1558, 0.2284], ["O", "4e", 0.1126, 0.1863, 0.1603], ["O", "4e", 0.133, 0.5048, 0.2428], ["O", "4e", 0.1359, 0.6679, 0.7403], ["O", "4e", 0.3575, 0.6667, 0.1823], ["O", "4e", 0.3817, 0.2079, 0.4939], ["O", "4e", 0.3855, 0.5257, 0.6713]], "relaxed_in": "r²SCAN+U (U = 1 eV on Cr)", "starting_structure": "a measured one from the Crystallography Open Database"}, "values": {"mean_charges_e": {"Li": 0.91, "Cr": 1.93, "Ge": 2.49, "O": -1.3}, "mean_basin_volumes_Å3": {"Li": 3.2, "Cr": 7.8, "Ge": 7.5, "O": 13.7}}, "ground_state": {"method": "r²SCAN+U", "program": "our DFT code", "energy_above_hull_meV_per_atom": 29, "magnetic_order": "ferromagnetic", "kind_of_order_is_decided_in_this_method": false}, "notes_on_the_results": {"notes": ["The remaining notes are on the crystal's structure and ground state.", "The magnetic order is undecided, since the lowest states are too close to rank with confidence.", "The gap depends on the order: in r²SCAN+U and on the same k-points, another state, with opposed spins and no net moment, has a gap that is 0.13 eV wider."]}, "run_times": {"this_property": ["Our DFT code, r²SCAN+U single point with Bader charges (40 atoms, 96 k-points, spin-polarised): 68 s on 16 vCPUs (AMD EPYC)."]}}